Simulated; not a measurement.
{"step": "Mo((CH3)3CN)2(N(CH3)2)2* → Mo((CH3)3CN)(N(CH3)2)2* + (CH3)3CN*", "covered_by": "CO*, 16 in the cell, or 9.1 a nm²", "face": "Mo(110)", "about": "Part of a network of reactions for the thermal atomic layer deposition of Mo on itself. The slab was cut from the crystal at rev-vdW-DF2's lattice (a = 3.149 Å), and is 6.7 Å thick, with its lowest 50% of atoms held. In rev-vdW-DF2's tests of this slab with Cl, CO and an adatom, a finer k-mesh than the energies' moved an energy of adsorption by up to 0.03 eV (1.5%), a wider cell (where the site was the same) by 0.02 eV (0.8%), and more held layers by 0.02 eV (0.9%), where the percentages are of those energies' mean size. ", "method": "Plane-wave PAW DFT in our DFT code. rev-vdW-DF2 made the structures and vibrations, from starts that learned potentials proposed, and r²SCAN+rVV10, optB88-vdW and RPBE are single points on those structures. optB88-vdW is close kin to rev-vdW-DF2, so their agreement shows little. RPBE has no dispersion, so it binds large fragments too weakly, to the slab and to each other. A star marks what is adsorbed. Energies are electronic, with no zero-point energy unless they say so. PET-MAD ran with D3 dispersion. The slab is Mo100, with its lowest 50 atoms held, in a cell of 1.75 nm² by 30 Å, with a dipole correction. Its k-mesh is 2×2 shifted for structures and 3×3 for energies, which are extrapolated from a Gaussian smearing of 0.2 eV. Each energy had a search for lower electronic states. rev-vdW-DF2's also tested for a magnet, and the other methods have spin only where it found one. In a bond or a structure the slab's atoms are marked (s) and the layer's (l), and z is from the slab's highest atom under the layer alone. Atoms count as bonded within 1.22 times the sum of their covalent radii plus 0.1 Å, and hollows of different stacking aren't told apart. Wavenumbers are with the slab held still, so by the reduced mass the stretch of a bond to one of its atoms is too low, by up to about half where that atom is much the lighter. The layer is held still too, so the stretch of a heavy atom's bond to one of its light atoms can be several times too low. The layer's copies are spectators, and whatever the equation names is added to them. Every structure has that same count, which stay whole on the slab but are arranged anew, and its energy is taken against the layer alone, as its own search arranged it, which needn't be the lowest way. What is added can squeeze the spectators into the rest of a small cell, which can cost more than on a wide face at this coverage. Only a metal atom that is added, bare or in a complex, may bond to spectators, and not if one of its ligands is their like. Any other bond to one counts as another species, and so as another step. Whether such a layer would form, or last at a process's temperature, isn't tested here. Each reactant and product is at its lowest found, in a cell of its own with the whole layer. But Mo((CH3)3CN)2(N(CH3)2)2* was sought by landing the free molecule, so a lower form may lie behind a barrier. A path may pass through such a form, and the values still count from the given one.", "the_layer_alone_in_rev-vdW-DF2": {"copies_by_their_bonds": {"C to 1 Mo": 5, "C to 3 Mo": 4, "C to 2 Mo": 3, "C to 2 Mo; O to 1 Mo": 2, "C to 3 Mo; O to 1 Mo": 1, "C to 4 Mo; O to 2 Mo": 1}}, "search": "The learned potential PET-MAD began 18 scans and 40 guesses with the bonds half made, tried tops in 64 further arrangements of the spectators, and refined the lowest. Another search began from a low pose of Mo((CH3)3CN)2(N(CH3)2)2* that DFT had relaxed, and DFT also tried pulling that apart. DFT tried only the lowest few paths, and a lower one may exist. Moves between sites, of the spectators too, are taken to be faster than the step.", "known_errors": ["Against 15 barriers of small molecules on Ru, Rh, Ir and NiAl, derived from measurements (three are those of functionals that match molecular beams, one of them RPBE), the mean absolute error was 0.41 eV (46% of the mean size) in rev-vdW-DF2, 0.50 (55%) in r²SCAN+rVV10, 0.35 (39%) in optB88-vdW and 0.16 (18%) in RPBE. On average rev-vdW-DF2 put the 7 from the gas 0.56 eV (77%) too low, the 5 splittings on the surface 0.29 eV (31%) too low and the 3 recombinations 0.28 eV (22%) too high. In rev-vdW-DF2, 29 differences between them of over 0.2 eV (0.87 on average) were 58% off, and 86% had the right sign. So rev-vdW-DF2 missed our pass mark (0.2 eV and 25%, with differences under 50% off and 85% right in sign). RPBE met it. Trends between faces are barely tested. No measured case had a halogen, a precursor or a large ligand, or was on Mo or a silicide.", "In all 26 whole reactions that were checked against tabulated enthalpies (of metal halides, carbonyls and RuO₄), all four methods put the way from the gaseous precursor to the film too far uphill, by a mean 1.6 to 1.9 eV a molecule (47% to 57% of the mean size). Their spread doesn't show this error, and how it's shared among the steps is unknown.", "That check is of clean faces. Among spectators only two values were checked, water's binding among O on Ru and CO's barrier to burning among O on Rh (with 0.44 of a layer, against the measured 0.5), and the mean absolute error was 0.18 eV (20% of the mean size) in rev-vdW-DF2, 0.33 (37%) in r²SCAN+rVV10, 0.18 (21%) in optB88-vdW and 0.27 (30%) in RPBE. These are too few for a pass.", "A lower arrangement may exist. A fragment that is no step's reactant has seldom had such a start.", "Of 161 random states and tops on covered faces, a search twice as long from another seed found one lower by over 0.1 eV for 29 (18%), by 1.12 eV at most, and only a higher one for 25. It found one for 1 of the 2 that had none.", "In 14 random cases with no spin in the narrower cells, VASP's r²SCAN+rVV10 gave the saddles' heights over their two ends within 0.008 eV of this program's on average (1.0% of their mean size), and 0.04 eV at worst."], "outcome": "The top is a saddle that was converged on DFT's forces, with a negative curvature along its mode. DFT relaxations from its two sides gave the structures before and after it. Those could stop at 0.05 eV/Å, so either may be a shelf and no true minimum.", "top_above_the_reactants_eV": {"covered": {"rev-vdW-DF2": 3.06, "r²SCAN+rVV10": 2.56, "optB88-vdW": 3.39, "RPBE": 5.9, "range": "3.34 eV, 90% of their mean size (0.83 eV without RPBE)"}, "clean": {"rev-vdW-DF2": 0.46, "r²SCAN+rVV10": 0.46, "optB88-vdW": 0.44, "RPBE": 0.21}}, "top_above_the_free_molecule_eV": {"covered": {"rev-vdW-DF2": 1.83, "r²SCAN+rVV10": 1.11, "optB88-vdW": 1.96, "RPBE": 7.83, "range": "6.72 eV, 211% of their mean size (0.85 eV without RPBE)", "signs": "agree"}, "clean": {"rev-vdW-DF2": -4.22, "r²SCAN+rVV10": -4.81, "optB88-vdW": -4.24, "RPBE": -0.22}}, "rise_of_the_top_from_the_clean_face_eV": {"rev-vdW-DF2": 6.05, "r²SCAN+rVV10": 5.92, "optB88-vdW": 6.21, "RPBE": 8.06, "range": "2.14 eV, 33% of their mean size (0.29 eV without RPBE)", "signs": "agree"}, "rates": {"about": "By transition-state theory, at kT/h over the highest in free energy of the top and the two sides, with no tunnelling, diffusion or count of equivalent paths. Where two fragments meet, a constant is per site, and is to be multiplied by both coverages. The adsorbate's atoms vibrate harmonically on a rigid slab, with imaginary modes and those under 50 cm⁻¹ raised to that, which understates the entropy of what is loosely bound. They leave out the layer's own vibrations and the entropy of its arrangements. The products apart have no energy here, so no rise to them is counted.", "°C": [200, 300, 400], "forward": {"rev-vdW-DF2_zero_point_change_to_the_top_eV": 0.15, "rev-vdW-DF2_prefactor_over_the_top_at_300_°C_per_s": "8.7e+09", "log10_rate_constant_per_s": {"rev-vdW-DF2": [-24.2, -18.3, -14.2], "r²SCAN+rVV10": [-18.8, -13.9, -10.4], "optB88-vdW": [-27.7, -21.2, -16.7], "RPBE": [-54.4, -43.3, -35.4], "range": [35.6, 29.4, 25.0], "range_without_RPBE": [8.9, 7.3, 6.3]}}, "from_the_gas": {"about": "Of an ideal gas that is trapped at every collision, and then either leaves or takes this step, on 15 sites a nm². It assumes a free way to where the path begins, which may be a ready hole in the layer, so the real chance may be orders of magnitude lower.", "collisions_per_site_and_s_at_10_Pa": [4500.0, 4100.0, 3700.0], "log10_chance_per_collision_if_the_way_in_is_free": {"rev-vdW-DF2": [-33.6, -29.9, -27.2], "r²SCAN+rVV10": [-25.9, -23.5, -21.8], "optB88-vdW": [-35.0, -31.1, -28.2], "RPBE": [-97.5, -82.7, -72.2], "range": [71.6, 59.2, 50.4], "range_without_RPBE": [9.1, 7.6, 6.4]}}}, "in_rev-vdW-DF2": {"apart": {"Mo((CH3)3CN)2(N(CH3)2)2*": "H to 1 Mo (×2); N to 1 Mo; C to 1 Mo; Mo to a spectator's O"}, "along_the_path": {"before": {"eV_against_the_top_on_the_structures_mesh": -1.39, "parting_Mo1–N29_Å": 2.0, "bonded": "Mo to 2 Mo; H to 1 Mo; N to 2 Mo; N to 1 Mo"}, "top": {"eV_against_the_top_on_the_structures_mesh": 0.0, "parting_Mo1–N29_Å": 2.94, "bonded": "Mo to 3 Mo; H to 1 Mo; N to 3 Mo; N to 1 Mo"}, "after": {"eV_against_the_top_on_the_structures_mesh": -0.81, "parting_Mo1–N29_Å": 4.29, "bonded": "Mo to 3 Mo; N to 3 Mo; N to 1 Mo"}}, "at_the_top": {"bonds_to_the_slab_Å": {"Mo1–Mo(s)": [3.32, 3.36, 3.43], "H18–Mo(s)": [2.15], "N29–Mo(s)": [2.01, 2.1, 2.61], "N34–Mo(s)": [2.34]}, "own_bonds_Å": {"C2–C6": 1.54, "C6–C7": 1.54, "C6–C11": 1.54, "Mo1–N15": 1.75, "C6–N15": 1.46, "C16–C20": 1.52, "C20–C21": 1.53, "C20–C25": 1.53, "C20–N29": 1.52, "Mo1–N34": 2.09, "C30–N34": 1.48, "N34–C35": 1.48, "Mo1–N43": 1.96, "C39–N43": 1.45, "N43–C44": 1.46}, "bader_charge_e": 0.04, "bader_charges_e": {"Mo1": 1.72, "C2": 0.03, "C6": 0.36, "C7": 0.02, "C11": 0.03, "N15": -0.94, "C16": -0.02, "C20": 0.3, "C21": 0.01, "C25": 0.02, "N29": -1.13, "C30": 0.29, "N34": -1.08, "C35": 0.29, "C39": 0.34, "N43": -1.02, "C44": 0.31}, "work_function_eV": {"the_layer_alone": 6.41, "with_it": 4.61}, "moment_of_the_cell_μB": 0.72, "wavenumbers_cm-1": "189i 53 60 73 83 83 100 123 134 161 164 168 180 193 200 203 211 217 222 229 238 261 270 275 285 293 305 315 320 331 345 350 358 368 379 380 388 400 427 432 459 477 515 523 529 558 563 581 593 779 785 854 888 893 898 904 909 917 928 931 988 997 1005 1006 1015 1018 1036 1041 1078 1093 1096 1099 1123 1127 1160 1175 1180 1188 1190 1202 1213 1311 1341 1346 1348 1364 1367 1375 1379 1381 1393 1404 1411 1415 1417 1422 1423 1425 1431 1433 1437 1439 1440 1443 1446 1448 1450 1454 1461 1466 1470 2657 2874 2882 2923 2945 2950 2955 2955 2962 2968 2969 2973 2974 2983 3007 3020 3023 3025 3030 3033 3050 3054 3057 3063 3063 3068 3118 3120 3126 3178", "to_the_nearest_spectators_Å": ["H33–C(l) 2.07", "H32–O(l) 2.10", "H19–O(l) 2.15"], "structure_Å": "Mo1 0.00 0.00 2.95; C2 0.99 -1.28 6.48; H3 1.33 -0.24 6.50; H4 1.75 -1.90 6.00; H5 0.89 -1.63 7.52; C6 -0.38 -1.42 5.79; C7 -0.79 -2.91 5.82; H8 -0.10 -3.53 5.24; H9 -1.81 -3.07 5.45; H10 -0.76 -3.25 6.87; C11 -1.41 -0.58 6.56; H12 -1.14 0.49 6.56; H13 -2.42 -0.69 6.14; H14 -1.44 -0.92 7.61; N15 -0.29 -0.90 4.42; C16 -4.86 -0.70 2.44; H17 -5.43 -0.99 3.34; H18 -5.09 -1.57 1.76; H19 -5.31 0.23 2.08; C20 -3.38 -0.59 2.78; C21 -3.23 0.61 3.73; H22 -3.42 1.56 3.22; H23 -2.22 0.63 4.17; H24 -3.94 0.51 4.56; C25 -3.06 -1.90 3.52; H26 -3.46 -2.77 3.00; H27 -1.99 -2.04 3.66; H28 -3.55 -1.86 4.50; N29 -2.55 -0.35 1.53; C30 1.24 -2.58 2.99; H31 1.41 -2.58 4.08; H32 0.21 -2.84 2.79; H33 1.89 -3.33 2.56; N34 1.59 -1.25 2.44; C35 2.85 -0.86 3.12; H36 2.67 -0.83 4.21; H37 3.63 -1.62 2.92; H38 3.20 0.11 2.78; C39 1.32 1.90 4.89; H40 1.77 2.91 4.80; H41 0.83 1.83 5.88; H42 2.14 1.17 4.83; N43 0.36 1.72 3.82; C44 -0.70 2.71 3.92; H45 -1.29 2.55 4.85; H46 -1.39 2.68 3.07; H47 -0.27 3.72 3.97; Mo(s) -1.29 -1.31 0.14; Mo(s) 1.29 -1.47 0.13; Mo(s) 0.36 0.99 -0.20; Mo(s) -4.10 -1.62 -0.15; Mo(s) -2.49 1.06 0.10; C(l) 3.22 -4.54 1.51; O(l) -1.46 -2.91 1.52; O(l) -5.14 2.30 1.52"}}, "notes": ["Mo((CH3)3CN)2(N(CH3)2)2* is bound differently on the clean face (Mo to 4 Mo; N to 1 Mo (×4)), so the two faces' values are of unlike states.", "The two faces' tops are bound in unlike ways, so their difference includes a change of path.", "In RPBE the reactant lies above the free molecule at this structure, so barriers and rates from that state mean little there."], "run_times": ["a search for a fragment's layers with the learned potential PET-MAD (166 atoms): 9,360 s on 16 vCPUs (AMD EPYC).", "anneals by molecular dynamics, and relaxations with a learned potential, and not DFT (132 atoms): 78 s on one shared H100.", "relaxations with a learned potential, and not DFT (132 atoms): 2 s on one shared H100.", "rev-vdW-DF2 relaxation of a slab in our DFT code, 4 runs (132 atoms): 332 to 587 s each on 16 vCPUs (AMD EPYC, Intel Xeon).", "rev-vdW-DF2 single point on a slab in our DFT code, with a search for lower electronic states, 2 runs (132 atoms): 73 to 453 s each on 16 vCPUs (AMD EPYC).", "a search for a fragment's poses with the learned potential PET-MAD (147 atoms): 1,526 s on 16 vCPUs (AMD EPYC).", "a search for a step's saddles with the learned potential PET-MAD, 4 runs (147 to 179 atoms): 925 to 6,007 s each on 16 vCPUs (AMD EPYC).", "a search for a fragment's poses among spectators with the learned potential PET-MAD (179 atoms): 2,380 s on 16 vCPUs (AMD EPYC).", "a run of our DFT code that needed more memory, 4 runs (132 to 179 atoms): 418 to 10,915 s each on 16 vCPUs (AMD EPYC, Intel Xeon).", "rev-vdW-DF2 search for a saddle and its ends in our DFT code, with the learned potential PET-MAD choosing the steps, 3 runs (179 atoms): 11,493 to 24,620 s each on 32 vCPUs (Intel Xeon, Intel Xeon 6975P-C).", "rev-vdW-DF2 single point on a slab in our DFT code, with a search for lower electronic states, 2 runs (132 to 179 atoms): 299 to 394 s each on 32 vCPUs (AMD EPYC).", "r²SCAN+rVV10 single point on a slab in our DFT code, with a search for lower electronic states (132 atoms): 376 s on 16 vCPUs (AMD EPYC).", "optB88-vdW single point on a slab in our DFT code, with a search for lower electronic states (132 atoms): 128 s on 16 vCPUs (AMD EPYC).", "RPBE single point on a slab in our DFT code, with a search for lower electronic states (132 atoms): 118 s on 16 vCPUs (AMD EPYC).", "r²SCAN+rVV10 single point on a slab in our DFT code, with a search for lower electronic states (179 atoms): 1,588 s on 32 vCPUs (AMD EPYC 9755).", "optB88-vdW single point on a slab in our DFT code, with a search for lower electronic states (179 atoms): 758 s on 32 vCPUs (AMD EPYC 9755).", "RPBE single point on a slab in our DFT code, with a search for lower electronic states (179 atoms): 293 s on 32 vCPUs (AMD EPYC).", "rev-vdW-DF2 force constants of an adsorbate by finite differences in our DFT code, 8 runs (179 atoms): 4,153 to 11,118 s each on 16 vCPUs (AMD EPYC 9755, Intel Xeon, Intel Xeon 6975P-C, Intel Xeon Platinum 8488C)."]}